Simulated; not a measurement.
{"formula": "MgSb2F12", "space_group": "P-1", "property": "relaxed structure and formation energy", "method": {"name": "r²SCAN+rVV10", "program": "dft", "known_error": "On layered crystals in our tests, it missed measured formation enthalpies by 0.08 eV per atom and volumes by 1.9% on average; but in 131 F-rich crystals, r²SCAN+rVV10, mostly without a U, made every volume smaller than the measured one, by 6% on average. Its competing phases and elements may have used any of our builds. Put on one zero, their energies agreed within 0.13 meV per atom in nine of ten, but about one magnetic run in fifty ended in another state."}, "notes": ["A learned potential took the relaxation's first steps, and DFT finished it. No distortion of lower symmetry was looked for, except any that an order of spins or orbitals brings, so the crystal may be unstable against one.", "The values with spin–orbit coupling rest on a further run, with no atom moved. All the others leave it out.", "The hull is built from a list of measured and predicted phases of these elements, in the same method. Most of those were relaxed by a learned potential and then loosely by DFT, which in a few left the potential's cell as it was.", "A label such as F1 counts that element's sites, in the structure's order.", "The formation energy is relative to hcp Mg, rhombohedral Sb and F₂ molecules.", "The gap of a halide in r²SCAN+rVV10 is typically 25 to 35% too narrow, by our tests."], "values": {"formation_energy_eV_per_atom": -2.791, "energy_above_hull_meV_per_atom": 0, "cohesive_energy_eV_per_atom": 3.99, "band_gap_eV": 5.54, "gap_is_direct": false, "least_direct_gap_eV": 5.55, "density_g_per_cm3": 4.32, "volume_Å3_per_atom": 12.69, "magnetic_order": "none", "formation_energy_with_spin_orbit_eV_per_atom": -2.785, "band_gap_with_spin_orbit_eV": 5.55, "least_direct_gap_with_spin_orbit_eV": 5.56, "dimensions_of_bonding": 2, "is_polar": false, "nearest_neighbours_Å": {"Sb–F": 1.85, "Mg–F": 1.99}, "neighbours": {"Mg": "6 F at 1.99 Å [MgF₆ octahedron]", "Sb": "6 F at 1.85 to 1.96 Å [SbF₆ octahedron, angles 83 to 98°]", "F1, F3 and F4": "1 Sb at 1.94 to 1.96 Å and 1 Mg at 1.99 Å", "F2, F5 and F6": "1 Sb at 1.85 to 1.86 Å"}, "shortest_distances_of_other_pairs_Å": {"Mg–Sb": 3.67}, "lowest_mixture_of_other_formulas": [{"formula": "SbF5", "space_group": "I4/m", "share_of_atoms": 0.8, "formation_energy_eV_per_atom": -2.438, "structure_is_by_analogy": true}, {"formula": "MgF2", "space_group": "P4_2/mnm", "share_of_atoms": 0.2, "formation_energy_eV_per_atom": -3.872, "structure_is_from": "the Materials Project"}], "energy_above_that_mixture_meV_per_atom": -67}, "structure": {"cell": {"a": 4.933, "b": 5.337, "c": 8.507, "alpha": 74.33, "beta": 89.59, "gamma": 63}, "sites": [["Mg", "1a", 0, 0, 0], ["Sb", "2i", 0.2654, 0.5104, 0.7337], ["F", "2i", 0.0092, 0.7339, 0.8724], ["F", "2i", 0.0345, 0.2604, 0.4468], ["F", "2i", 0.0737, 0.26, 0.807], ["F", "2i", 0.4502, 0.7464, 0.0636], ["F", "2i", 0.4575, 0.7456, 0.7112], ["F", "2i", 0.4617, 0.7467, 0.3708]], "relaxed_in": "r²SCAN+rVV10", "before_relaxation": {"source": "a guess, made by putting other elements into another crystal's structure, and relaxing or resizing it with learned potentials", "space_group": "P-1", "cell": {"a": 5.058, "b": 5.344, "c": 8.89, "alpha": 74.37, "beta": 88.96, "gamma": 62.43}, "sites": [["Mg", "1a", 0, 0, 0], ["Sb", "2i", 0.2723, 0.5067, 0.7407], ["F", "2i", 0.0217, 0.7321, 0.8762], ["F", "2i", 0.0285, 0.2684, 0.4288], ["F", "2i", 0.0882, 0.2545, 0.818], ["F", "2i", 0.4414, 0.7469, 0.0676], ["F", "2i", 0.4543, 0.7478, 0.7124], ["F", "2i", 0.4632, 0.7494, 0.3638]]}}, "notes_on_the_results": {"notes": ["Through its 6 F, Mg shares corners with 6 Sb. Through its 6 F, Sb shares corners with 3 Mg.", "The strongest bonds, judged by their lengths, form layers, and the shortest contact between those is F–F at 2.81 Å.", "Another structure of this formula, one built by analogy in space group C2, lies 9 meV per atom above the crystal.", "No moments survive from a start with parallel spins.", "The band gap is indirect, from the zone-boundary point k = (0, 0, 0.5) to Γ. The least direct gap lies at Γ. Here k is in the reciprocal axes of the conventional cell."]}, "run_times": {"relaxation_and_ground_state": ["The learned potential PET-MAD, first guess at the structure, which DFT may not use (15 atoms): 15 s on 4 vCPUs (AMD EPYC).", "r²SCAN+rVV10 single point (15 atoms, 60 k-points, spin-polarised): 9 s on 16 vCPUs (AMD EPYC).", "r²SCAN+rVV10 single point (15 atoms, 32 k-points): 9 s on 4 vCPUs (AMD EPYC).", "r²SCAN+rVV10 relaxation, 2 runs (15 atoms): 14 s (60 k-points, 9 steps) and 16 s (224 k-points, 2 steps) on 16 vCPUs.", "r²SCAN+rVV10 single point with band energies, 2 runs (15 atoms, 60 k-points): 7 s (bands at 14 k-points) and 11 s (bands at 192 k-points) on 16 vCPUs (AMD EPYC).", "r²SCAN+rVV10+SOC single point with band energies (15 atoms, 32 k-points, bands at 14 k-points): 10 s on 16 vCPUs (AMD EPYC).", "Together these used 19 vCPU-minutes."]}}